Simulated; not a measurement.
{"formula": "Ag6W3O8(TeO3)4", "space_group": "C2/c", "property": "point defect", "of": {"defect": "interstitial W"}, "method": {"name": "HSE06 supercell at one k-point, with the atoms held where r²SCAN left them after a search in PBEsol, and corrected for its size", "program": "VASP 6.6.1, with our DFT code for the band gap and the permittivities, and pydefect 0.10.1 for the correction"}, "notes": ["Charges from +6 to −4 were calculated, in a supercell of 132 atoms whose images lie 11.7 Å apart. There, at one mean-value k-point, away from Γ, VASP relaxed 27 defect structures with PBEsol, and then, with r²SCAN, the best at each charge that the defect held. A relaxation stops, often at its first step in the second functional, once it is predicted to gain under 4 meV more in the first or 8 meV in the second, and that gain is counted. One that runs out of steps may have up to 50 meV left. The size correction (after Kumagai and Oba) uses a static permittivity of 17 to 28 by axis.", "Each charge's spin was chosen at a k-point that splits degenerate levels, and in PBEsol unless another came close there, so a higher one may be the true one. Only its likeliest places were calculated, so a lower one may have been missed. Only the nearest neighbours are listed, so longer bonds may be left out.", "In such a compound of W, HSE06's gap may be too wide as well as too narrow, and the levels' depths err with it.", "The remaining notes are on the crystal's structure and ground state.", "r²SCAN puts Cu's and Ag's filled d levels too high, so such a compound's gap is typically 0.8 to 1.5 eV too narrow, and can close.", "With spin–orbit coupling a gap in r²SCAN is usually too narrow, so it needn't be nearer the real one than the gap without."], "caution": "Some of these results are doubtful; see the notes after them.", "values": {"host_band_gap_eV": 3.89, "stable_charges": null, "transition_levels": [{"charges": "+6/+1", "above_valence_band_eV": null, "below_conduction_band_eV": null}, {"charges": "+1/0", "above_valence_band_eV": 2.12, "below_conduction_band_eV": 1.77}, {"charges": "0/-1", "above_valence_band_eV": 2.67, "below_conduction_band_eV": 1.22}, {"charges": "-1/-2", "above_valence_band_eV": null, "below_conduction_band_eV": null}, {"charges": "-2/-4", "above_valence_band_eV": null, "below_conduction_band_eV": null}]}, "structure": {"cell": {"a": 29.822, "b": 6.733, "c": 9.532, "beta": 91.77}, "sites": [["Ag", "8f", 0.0289, 0.1014, 0.4054], ["Ag", "8f", 0.1062, 0.15, 0.7025], ["Ag", "8f", 0.1846, 0.1819, 0.9814], ["W", "4e", 0, 0.5645, 0.25], ["W", "8f", 0.1648, 0.3074, 0.344], ["Te", "8f", 0.08, 0.3584, 0.037], ["Te", "8f", 0.2293, 0.3687, 0.6455], ["O", "8f", 0.0296, 0.3053, 0.1482], ["O", "8f", 0.0329, 0.2726, 0.6518], ["O", "8f", 0.0463, 0.4968, 0.8893], ["O", "8f", 0.0828, 0.1156, 0.9465], ["O", "8f", 0.1248, 0.1861, 0.2304], ["O", "8f", 0.1473, 0.4392, 0.8369], ["O", "8f", 0.1499, 0.2374, 0.5163], ["O", "8f", 0.2075, 0.367, 0.1743], ["O", "8f", 0.2091, 0.0567, 0.336], ["O", "8f", 0.2278, 0.4119, 0.4474]], "relaxed_in": "r²SCAN", "starting_structure": "a measured one from the Crystallography Open Database"}, "ground_state": {"method": "r²SCAN", "program": "our DFT code", "energy_above_hull_meV_per_atom": 10, "magnetic_order": "none"}, "notes_on_the_results": {"notes": ["VASP then ran HSE06 on eleven of the defect's structures and on the perfect cell, with the atoms held. Those are the states that were stable in r²SCAN or might become so, with any other spin that lay lowest in PBEsol but that neither of the two could hold, and the hybrid hasn't tested any other charge. The valence-band top is the perfect cell's highest level, moved by r²SCAN's step from its k-point to the true top, and the gap of 3.9 eV is HSE06's by our DFT code. These values leave out spin–orbit coupling, which narrows the ground state's gap by 0.11 eV.", "The study in r²SCAN has these doubts. At a charge of −2, but for the move of the conduction-band bottom to HSE06's, electrons are bound hardly more deeply than in the perfect crystal, if at all, and may lie on the host. So that charge isn't counted. The closed shell at a charge of +2 came out unstable beside a stable open one, from whose structure it wasn't started. So a lower form or spin of it may have been missed, and its energy and levels aren't settled. That charge may be the lowest in mid-gap, so the energy there isn't settled. Whether a charge more negative than 0 is stable isn't known, since that turns on an energy that this method can't give. The hybrid ran only on its structures, so a level beside a charge of +2 and −2 isn't settled here either.", "As the Fermi level rises through the gap, the defect's charge seems to go from +6 to +1, then 0, then −1, then −2, then −4. (+6/+1) isn't settled, and came out 1.94 eV above the valence-band top and 1.95 eV below the conduction-band bottom. It takes more than one electron at once (negative U), and there the charge +5 lies 0.03 eV higher, +4 lies 0.32 eV higher, +3 lies 0.45 eV higher and +2 lies 0.11 eV higher. (+1/0) lies 2.12 eV above the valence-band top and 1.77 eV below the conduction-band bottom. (0/−1) lies 2.67 eV above the valence-band top and 1.22 eV below the conduction-band bottom. (−1/−2) isn't settled, and came out 2.71 eV above the valence-band top and 1.18 eV below the conduction-band bottom. (−2/−4) isn't settled, and came out 3.08 eV above the valence-band top and 0.80 eV below the conduction-band bottom. It takes more than one electron at once (negative U), and there the charge −3 lies 0.18 eV higher.", "Counting from the valence-band top, the study from r²SCAN's energies, in the same gap, has (+6/+1) at 1.91 eV; (+1/0) at 2.18 eV; (0/−2) at 2.76 eV; (−2/−4) at 3.00 eV. Not all of that study's levels are settled.", "At a charge of +6, it has 5 O at 1.76 to 1.99 Å, and one O atom has moved 1.4 Å towards it. At a charge of +1, with one unpaired electron and 67% of the atoms' spin on one W, it has 3 O at 1.74 to 1.90 Å, and one Ag atom has moved 1.9 Å away from it. At a charge of 0, it has 3 O at 1.75 to 1.92 Å, and one Ag atom has moved 1.8 Å away from it. At a charge of −1, with one unpaired electron and 62% of the atoms' spin on one W, it has 3 O at 1.75 to 1.90 Å, and one Ag atom has moved 1.7 Å away from it. At a charge of −2, it has 3 O at 1.83 to 2.08 Å, and 2 O atoms have moved 1.5 to 1.6 Å off their sites.", "At a charge of −1, HSE06 leaves a force of 1.4 eV/Å, net of any in the perfect cell, on an atom, so that state might gain up to some tenths of an eV by relaxing.", "At a charge of +6 and −4 at least one starting structure didn't settle, or rearranged the whole cell, and is left out. Where W has a partly filled d or f shell, its levels are less sure, since its structures and spins come from semilocal functionals, and a hybrid too can misplace such a shell. At a charge of +6 the correction for the cell's size is 2.5 eV. It takes the charge as a point, and hasn't been tested here at so high a charge, so what rests on that state is less sure than usual.", "The remaining notes are on the crystal's structure and ground state.", "The ground state's band edges weren't searched for again with spin–orbit coupling, so its gap with that may be too wide."], "on_the_method": {"known_error": "This sort of defect wasn't checked systematically, but donors' levels deeper than 0.1 eV were 0.3 eV from measured ones on average, and anion vacancies' 0.5 eV."}}, "run_times": {"this_property": ["Our DFT code, r²SCAN single point (66 atoms, 15 k-points): 19 s on 16 vCPUs (AMD EPYC).", "Our DFT code, HSE06 single point with band energies (66 atoms, 6 k-points, bands at 5 k-points): 8.6 min on 32 vCPUs (AMD EPYC).", "Our DFT code, r²SCAN single point with band energies (66 atoms, 25 k-points, bands at 4 k-points): 22 s on 16 vCPUs (AMD EPYC).", "Our DFT code, r²SCAN DFPT Γ-point phonons, permittivity and Born charges with their ground state (66 atoms, 25 k-points, further k-points of its own for the field's response): 34 min on 16 vCPUs (AMD EPYC).", "pydefect, finite-size charge corrections, 46 runs: 2 to 4 s each on 4 vCPUs (AMD EPYC), summing to 2.2 min.", "Its runs, timed or not, include those on the perfect crystal, and the semilocal search for the defect's structures."]}}